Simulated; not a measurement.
{"series": "The ions of M(CO)3(thf), in the gas", "what_changes": "the central atom, M", "about": "These values are gathered from the members' own records, and the series may have further members that aren't given here. A pair of members is compared in the methods that have both. The methods disagree on it if two put it in opposite orders, each by more than any stated margin, and it's otherwise too close to tell if one is within that margin. Signs are counted likewise. A percentage is null where the mean size is within the margin. Agreement between methods doesn't show that they're right.", "quantities": [{"quantity": "the vertical ionisation energy, in eV", "methods_and_checks": ["Single points in PySCF, in a triple-zeta basis with diffuse functions (quadruple zeta for CCSD(T)), on ωB97X-D3(BJ) structures, with a shared spin–orbit shift and, unless the value is vertical, zero-point energy. A member may never have been made. The check that follows covers only the members that are marked as within it. On 24 measured vertical ionisation energies of transition metals' compounds (d⁰ and d¹⁰ halides and oxides, metallocenes and two carbonyls), ωB97M-V is off by a mean of 0.22 eV (2.3%), which passes the limit of 5% that was set beforehand, as do its trends."], "members": [{"member": "Fe(CO)3(thf)", "note": "In the reference determinant of B2GP-PLYP-D3(BJ), Fe(CO)3(thf) is a mixture of spins (⟨S²⟩ is 2.87, against 2.00 for a pure triplet), which makes B2GP-PLYP-D3(BJ) less sure.", "ωB97M-V": 6.69, "PBE0-D3(BJ)": 6.9, "r²SCAN-D4": 7.34, "B2GP-PLYP-D3(BJ)": 6.61}, {"member": "Ru(CO)3(thf)", "ωB97M-V": 7.3, "PBE0-D3(BJ)": 7.45, "r²SCAN-D4": 7.56, "B2GP-PLYP-D3(BJ)": 7.81}, {"member": "Ni(CO)3(thf)", "note": "The double hybrid lies 1.46 eV outside the other functionals' range for this value. Either side may be wrong, as where one determinant describes a species badly.", "ωB97M-V": 7.26, "PBE0-D3(BJ)": 7.41, "r²SCAN-D4": 7.9, "B2GP-PLYP-D3(BJ)": 9.35}], "agreement": {"margin": 0.05, "all methods": {"on_each_member's_sign": {"agree": 3, "disagree": 0}, "on_each_pair's_order": {"agree": 2, "disagree": 0, "too_close_to_tell": 1}}, "PBE0-D3(BJ) against ωB97M-V": {"on_each_member's_sign": {"agree": 3, "disagree": 0}, "on_each_pair's_order": {"agree": 2, "disagree": 0, "too_close_to_tell": 1}, "mean_difference": 0.17, "mean_absolute_difference_as_percent_of_the_mean_size": 2.4, "mean_absolute_difference_in_changes_between_members_as_percent_of_their_mean_size": 9.8}, "r²SCAN-D4 against ωB97M-V": {"on_each_member's_sign": {"agree": 3, "disagree": 0}, "on_each_pair's_order": {"agree": 2, "disagree": 0, "too_close_to_tell": 1}, "mean_difference": 0.517, "mean_absolute_difference_as_percent_of_the_mean_size": 7.3, "mean_absolute_difference_in_changes_between_members_as_percent_of_their_mean_size": 63.9}, "B2GP-PLYP-D3(BJ) against ωB97M-V": {"on_each_member's_sign": {"agree": 3, "disagree": 0}, "on_each_pair's_order": {"agree": 2, "disagree": 0, "too_close_to_tell": 1}, "mean_difference": 0.84, "mean_absolute_difference_as_percent_of_the_mean_size": 12.6, "mean_absolute_difference_in_changes_between_members_as_percent_of_their_mean_size": 355.7}}}, {"quantity": "the adiabatic ionisation energy, in eV", "methods_and_checks": ["Single points in PySCF, in a triple-zeta basis with diffuse functions (quadruple zeta for CCSD(T)), on ωB97X-D3(BJ) structures, with a shared spin–orbit shift and, unless the value is vertical, zero-point energy. A member may never have been made. Each ion has the lowest form that any start reached. Other isomers weren't searched for, and may lie lower. The check that follows covers only the members that are marked as within it. On 23 measured adiabatic ionisation energies of transition metals' compounds (small oxides, carbonyls, Cp compounds and three monofluorides), ωB97M-V is off by a mean of 0.22 eV (2.9%), which passes the limit of 5% that was set beforehand, as do its trends."], "members": [{"member": "Fe(CO)3(thf)", "note": "The methods disagree on the spin of Fe(CO)3(thf)⁺: the doublet is lower in r²SCAN-D4 and B2GP-PLYP-D3(BJ), by up to 0.18 eV. The relaxed Fe(CO)3(thf)⁺ is taken as the quartet in every method. In the reference determinant of B2GP-PLYP-D3(BJ), Fe(CO)3(thf) is a mixture of spins (⟨S²⟩ is 2.87, against 2.00 for a pure triplet), which makes B2GP-PLYP-D3(BJ) less sure.", "ωB97M-V": 5.82, "PBE0-D3(BJ)": 6.22, "r²SCAN-D4": 6.88, "B2GP-PLYP-D3(BJ)": 5.97}, {"member": "Ru(CO)3(thf)", "ωB97M-V": 6.32, "PBE0-D3(BJ)": 6.59, "r²SCAN-D4": 6.81, "B2GP-PLYP-D3(BJ)": 6.98}, {"member": "Ni(CO)3(thf)", "note": "The double hybrid lies 1.27 eV outside the other functionals' range for this value. Either side may be wrong, as where one determinant describes a species badly.", "ωB97M-V": 6.47, "PBE0-D3(BJ)": 6.74, "r²SCAN-D4": 7.46, "B2GP-PLYP-D3(BJ)": 8.72}], "agreement": {"margin": 0.05, "all methods": {"on_each_member's_sign": {"agree": 3, "disagree": 0}, "on_each_pair's_order": {"agree": 2, "disagree": 1}}, "PBE0-D3(BJ) against ωB97M-V": {"on_each_member's_sign": {"agree": 3, "disagree": 0}, "on_each_pair's_order": {"agree": 3, "disagree": 0}, "mean_difference": 0.313, "mean_absolute_difference_as_percent_of_the_mean_size": 5.1, "mean_absolute_difference_in_changes_between_members_as_percent_of_their_mean_size": 20.0}, "r²SCAN-D4 against ωB97M-V": {"on_each_member's_sign": {"agree": 3, "disagree": 0}, "on_each_pair's_order": {"agree": 2, "disagree": 1}, "mean_difference": 0.847, "mean_absolute_difference_as_percent_of_the_mean_size": 13.6, "mean_absolute_difference_in_changes_between_members_as_percent_of_their_mean_size": 87.7}, "B2GP-PLYP-D3(BJ) against ωB97M-V": {"on_each_member's_sign": {"agree": 3, "disagree": 0}, "on_each_pair's_order": {"agree": 3, "disagree": 0}, "mean_difference": 1.02, "mean_absolute_difference_as_percent_of_the_mean_size": 16.4, "mean_absolute_difference_in_changes_between_members_as_percent_of_their_mean_size": 323.1}}}, {"quantity": "the adiabatic electron affinity, in eV", "methods_and_checks": ["Single points in PySCF, in a triple-zeta basis with diffuse functions (quadruple zeta for CCSD(T)), on ωB97X-D3(BJ) structures, with a shared spin–orbit shift and, unless the value is vertical, zero-point energy. A member may never have been made. Each ion has the lowest form that any start reached. Other isomers weren't searched for, and may lie lower. The check that follows covers only the members that are marked as within it. On 36 measured adiabatic electron affinities of transition metals' compounds (mostly oxides and carbonyls, with only two halides), ωB97M-V is off by a mean of 0.20 eV (9.8%), which passes the limit of 12% that was set beforehand, as do its trends."], "members": [{"member": "Fe(CO)3(thf)", "note": "In the reference determinant of B2GP-PLYP-D3(BJ), Fe(CO)3(thf) is a mixture of spins (⟨S²⟩ is 2.87, against 2.00 for a pure triplet), which makes B2GP-PLYP-D3(BJ) less sure. In ωB97M-V, Fe(CO)3(thf)⁻ is a mixture of spins (⟨S²⟩ is 1.03, against 0.75 for a pure doublet), and no energy is corrected for that.", "ωB97M-V": 0.6, "PBE0-D3(BJ)": 0.77, "r²SCAN-D4": 1.15, "B2GP-PLYP-D3(BJ)": 0.43}, {"member": "Ru(CO)3(thf)", "ωB97M-V": 0.65, "PBE0-D3(BJ)": 0.81, "r²SCAN-D4": 0.96, "B2GP-PLYP-D3(BJ)": 0.93}, {"member": "Ni(CO)3(thf)", "note": "Ni(CO)3(thf)⁻ has 1 stretched or broken Ni–O bond (4.88 Å). Without the long bond, its pieces are C3NiO3 (Hirshfeld charge -0.91) and C4H8O (Hirshfeld charge -0.09). So this value isn't comparable with an intact ion's. In the reference determinant of B2GP-PLYP-D3(BJ), Ni(CO)3(thf)⁻ is a mixture of spins (⟨S²⟩ is 1.00, against 0.75 for a pure doublet), which makes B2GP-PLYP-D3(BJ) less sure.", "ωB97M-V": 0.82, "PBE0-D3(BJ)": 1.14, "r²SCAN-D4": 1.21, "B2GP-PLYP-D3(BJ)": 0.41}], "agreement": {"margin": 0.05, "all methods": {"on_each_member's_sign": {"agree": 3, "disagree": 0}, "on_each_pair's_order": {"agree": 0, "disagree": 2, "too_close_to_tell": 1}}, "PBE0-D3(BJ) against ωB97M-V": {"on_each_member's_sign": {"agree": 3, "disagree": 0}, "on_each_pair's_order": {"agree": 2, "disagree": 0, "too_close_to_tell": 1}, "mean_difference": 0.217, "mean_absolute_difference_as_percent_of_the_mean_size": 31.4, "mean_absolute_difference_in_changes_between_members_as_percent_of_their_mean_size": 72.7}, "r²SCAN-D4 against ωB97M-V": {"on_each_member's_sign": {"agree": 3, "disagree": 0}, "on_each_pair's_order": {"agree": 2, "disagree": 0, "too_close_to_tell": 1}, "mean_difference": 0.417, "mean_absolute_difference_as_percent_of_the_mean_size": 60.4, "mean_absolute_difference_in_changes_between_members_as_percent_of_their_mean_size": 109.1}, "B2GP-PLYP-D3(BJ) against ωB97M-V": {"on_each_member's_sign": {"agree": 3, "disagree": 0}, "on_each_pair's_order": {"agree": 0, "disagree": 1, "too_close_to_tell": 2}, "mean_difference": -0.1, "mean_absolute_difference_as_percent_of_the_mean_size": 41.5, "mean_absolute_difference_in_changes_between_members_as_percent_of_their_mean_size": 313.6}}}, {"quantity": "the peak of the total cross section for ionisation by electrons, in Å²", "methods_and_checks": ["The binary-encounter-Bethe (BEB) model, on PySCF's Hartree–Fock orbitals with its threshold moved to DFT's ionisation energy, or on G₀W₀'s levels from ωB97X-D3(BJ). Both have core potentials beyond Ne. On 1 measured peak cross section of a transition metal's compound, BEB on Hartree–Fock's levels is off by 0.30 Å² (2.0%), but that is too few to judge."], "members": [{"member": "Fe(CO)3(thf)", "note": "In the reference determinant of B2GP-PLYP-D3(BJ), Fe(CO)3(thf) is a mixture of spins (⟨S²⟩ is 2.87, against 2.00 for a pure triplet), which makes B2GP-PLYP-D3(BJ) less sure.", "BEB on Hartree–Fock's levels": 21.3, "BEB on G₀W₀'s levels": 26.2}, {"member": "Ru(CO)3(thf)", "BEB on Hartree–Fock's levels": 24.3, "BEB on G₀W₀'s levels": 28.6}, {"member": "Ni(CO)3(thf)", "BEB on Hartree–Fock's levels": 21.5, "BEB on G₀W₀'s levels": 25.9}], "agreement": {"BEB on G₀W₀'s levels against BEB on Hartree–Fock's levels": {"on_each_member's_sign": {"agree": 3, "disagree": 0}, "on_each_pair's_order": {"agree": 2, "disagree": 1}, "mean_difference": 4.53, "mean_absolute_difference_as_percent_of_the_mean_size": 20.3, "mean_absolute_difference_in_changes_between_members_as_percent_of_their_mean_size": 20.0}}}, {"quantity": "the mean static electronic polarisability, in Å³", "methods_and_checks": ["ωB97M-V without its VV10 term, in PySCF, with all electrons in x2c-TZVPPall and diffuse functions. The polarisability is the electronic part alone, from the dipole in small static fields. The check that follows covers only the members that are marked as within it. On 16 measured polarisabilities (of hydrides, halides, three metallocenes and OsO4), ωB97M-V is off by a mean of 0.31 Å³ (3.6%), which passes the limit of 6% that was set beforehand, as do its trends."], "members": [{"member": "Fe(CO)3(thf)", "note": "In the reference determinant of B2GP-PLYP-D3(BJ), Fe(CO)3(thf) is a mixture of spins (⟨S²⟩ is 2.87, against 2.00 for a pure triplet), which makes B2GP-PLYP-D3(BJ) less sure.", "ωB97M-V": 19.3}, {"member": "Ru(CO)3(thf)", "ωB97M-V": 20.3}, {"member": "Ni(CO)3(thf)", "ωB97M-V": 18.4}]}]}